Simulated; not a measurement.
{"formula": "LiGdNiSn", "space_group": "F-43m", "property": "band gap", "method": {"name": "HSE06, without phonons or spin–orbit coupling, but for the values that name the coupling", "program": "dft", "known_error": "In our tests on eight compounds of Cr, Fe, Co or Ni without moments, HSE06's gap was always wider than the measured one, by 0.5 to 2.3 eV, about as much as it lay above plain r²SCAN's."}, "notes": ["Whether the gap is direct is judged in the zone of the magnetic cell, which is twice as large as the crystal's primitive cell and folds its bands.", "That is with the moments along c, and is only an estimate, since a magnet's band edges may be other states in the two methods.", "The remaining notes are on the crystal's structure and ground state.", "r²SCAN can choose the wrong magnetic order, or give one to a crystal that really has none."], "structure": {"cell": {"a": 6.564}, "sites": [["Li", "4a", 0, 0, 0], ["Gd", "4c", 0.25, 0.25, 0.25], ["Ni", "4b", 0.5, 0.5, 0.5], ["Sn", "4d", 0.75, 0.75, 0.75]], "relaxed_in": "r²SCAN", "starting_structure": "a calculated one from the Open Quantum Materials Database"}, "values": {"band_gap_eV": 0.56, "gap_type": "indirect", "least_direct_gap_eV": 1.11, "band_gap_with_spin_orbit_eV": 0.55}, "ground_state": {"method": "r²SCAN", "program": "dft", "energy_above_hull_meV_per_atom": 0, "band_gap_eV": 0.52, "band_gap_with_spin_orbit_eV": 0.51, "magnetic_order": "antiferromagnetic"}, "notes_on_the_results": {"notes": ["The gap with spin–orbit coupling is HSE06's, less the 0.01 eV that the coupling takes from the gap in r²SCAN on this structure."]}, "run_times": {"this_property": ["HSE06 single point with band energies, 2 runs (8 atoms, 49 k-points, spin-polarised): 17 s (bands at 1 k-point) and 54 s (bands at 7 k-points) on 16 vCPUs (Intel Xeon).", "PBEsol+U single point (8 atoms, 25 k-points, spin-polarised): 3 s on 4 vCPUs (Intel Xeon).", "HSE06 single point (8 atoms, 49 k-points, spin-polarised): 16 s on 16 vCPUs (Intel Xeon).", "Together these used 23 vCPU-minutes."]}}